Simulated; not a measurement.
{"material": "amorphous SiO₂/largely crystalline HfO₂ with an oxide layer of 75% Dy and 25% Lu", "family": "dipole layers between amorphous silica and largely crystalline hafnia", "design": {"dopant": "Dy", "codopant": "Lu", "share": 25}, "added_cations_1e14_per_cm2": {"Dy": 5.44, "Lu": 1.81}, "method": "Learned potentials made this structure. NEP89 quenched the two films, and PET-MAD relaxed them, and then, with every mass set to 25 u, melted the middle of the stack at 5000 K, held it at 3200 K for 4.5 ps, cooled it to 1400 K in 9 ps and then to 100 K, and relaxed it. r²SCAN in our DFT code at 500 eV (PAW, Γ point, dipole correction) then relaxed it for up to 12 steps, towards 0.12 eV/Å. Atoms tagged 0 stayed where the potentials put them, and those tagged 2 moved as one body. The undoped stacks' and crystalline oxides' values were calculated beforehand in our DFT code, with the same PAW files. A threshold shift is the vacuum step of a blank, which is the same stack with a layer of HfO₂, less this stack's. The learned potential is poor for open 4f shells, so it melted Y in place of Dy, and only the DFT relaxation tells the two apart. There Dy is trivalent, with its 4f electrons held in the core, so their levels are left out of the gap.", "check_against_measurements": "This method missed its check: for six elements, differences between mean shifts were 0.32 V off, where 0.25 was allowed and predicting no change gives 0.44. That supports a large change's direction, and not its size. The other quantities are unchecked. Measured with Dy alone, in other stacks: about −0.25 V from a 1 nm cap, of which an unknown share reached the interface (Van Elshocht et al., Journal of Vacuum Science and Technology B 27, 209, 2009). No measured shift was compared for Lu.", "limits": "There is no silicon channel, gate metal or fixed charge, and the layer was put at the interface by hand. The potentials have no explicit long-range electrostatics. PET-MAD's energies favour large dipoles more than r²SCAN's do, so it probably exaggerates differences between layers. The slab's free faces can set its gap. The melt's height is fixed by an assumed volume for each oxide, which the added thickness mostly repeats.", "note": "This is one small glass. Its step scatters from glass to glass by 0.6 to 1.2 V, depending on the layer, so only the mean of many is a prediction. A state's shares are as our DFT code divides it among the atoms, and another division would give other shares.", "caution": "Some of these results are doubtful; see the notes after them.", "zero_of_the_shifts": "The blank only adds HfO₂ to HfO₂, which should shift nothing, yet its vacuum step lies 0.26 ± 0.05 V from that of the stack with no layer, for an unknown cause. So the zero of these shifts is unsure by about that much, and those from the blank were mostly more negative than the measured ones.", "threshold_shift_of_all_cells_V": {"mean": -0.38, "standard_error": 0.07, "cells": 128, "mean_from_the_stack_with_no_layer": -0.116}, "r2SCAN": {"vacuum_step_hafnia_less_silica_eV": -1.344, "slab_gap_eV": 4.461, "highest_filled_state_shares": {"O": 0.94, "Si": 0.03, "Hf": 0.0, "Dy": 0.02, "Lu": 0.0}, "lowest_empty_state_shares": {"O": 0.43, "Si": 0.01, "Hf": 0.52, "Dy": 0.03, "Lu": 0.01}, "threshold_shift_V": -0.283, "largest_force_left_eV_per_angstrom": 0.456, "dopants": {"Dy": {"effective_coordination_number": 4.85, "oxygen_bond_angstrom": 2.253, "share_of_its_oxygens_on_Si": 0.62, "share_of_its_oxygens_on_Hf": 0.38}, "Lu": {"effective_coordination_number": 5.76, "oxygen_bond_angstrom": 2.227, "share_of_its_oxygens_on_Si": 0.2, "share_of_its_oxygens_on_Hf": 0.6}}, "Si_O_Si_bridges": 40, "oxygens_on_one_Si": 17, "O_O_bonds": 0}, "structure_from_the_learned_potentials": {"cell_angstrom": [10.5, 10.5, 29.0], "elements": "O O O Si O Si Si Si O O O O O O Si O Si Si O O O O O O Si O Si O O Si Si Si O Si O O O Si Si O O O O O O O O Si O O O Si O Si O O O O O O Si O Si O Si O Si O Si O Si O O O O O O O Hf O O O O O O Hf Hf Hf O Hf O Hf O O Hf O O O O O O O O O O Hf O O Hf O O O O Hf O Hf Hf O O O O Hf O Hf O O Hf O O O Hf Hf O O Hf Hf Hf Hf O Hf Hf O O Hf O Dy O Dy O O Dy O Dy O O O O O O Lu O Dy Dy Lu", "tags": "10100011111111100111100011000101010111110011101110101110000000100111000011211211212212221111122212121121122211221111222221211221111121222221222111111111111111111111", "positions_angstrom": [[6.632, 6.46, 11.362], [4.009, 0.845, 5.722], [3.049, 9.631, 13.64], [4.506, 9.771, 5.836], [3.148, 3.468, 6.189], [2.521, 4.906, 6.785], [3.336, 4.886, 9.706], [9.344, 2.954, 9.179], [5.613, 2.37, 10.566], [0.356, 2.828, 9.709], [2.006, 9.913, 15.928], [10.021, 2.457, 12.563], [2.018, 5.516, 10.449], [9.737, 1.011, 15.77], [5.809, 2.575, 12.214], [4.399, 2.02, 8.082], [7.486, 9.611, 6.028], [4.234, 1.988, 9.736], [4.468, 0.152, 15.838], [3.622, 0.657, 10.328], [8.613, 0.672, 10.98], [7.993, 0.663, 5.887], [10.472, 0.589, 6.271], [8.596, 8.468, 5.614], [7.699, 9.832, 10.72], [4.671, 5.483, 10.261], [9.773, 7.464, 6.169], [3.448, 8.718, 5.125], [9.188, 4.302, 8.299], [5.839, 9.827, 16.274], [3.411, 1.947, 6.784], [6.53, 5.564, 12.735], [0.634, 7.739, 5.28], [3.06, 0.184, 14.951], [2.069, 1.305, 7.442], [10.418, 8.277, 16.31], [2.05, 7.672, 12.145], [1.343, 8.816, 16.867], [1.14, 6.705, 11.235], [8.43, 3.154, 10.507], [2.666, 6.396, 6.077], [0.243, 10.16, 8.667], [7.03, 9.496, 12.131], [3.188, 3.301, 10.128], [3.17, 2.518, 18.09], [9.349, 5.873, 6.097], [6.262, 9.885, 9.762], [1.828, 8.428, 13.556], [0.483, 7.684, 10.132], [8.902, 1.745, 8.165], [4.896, 1.496, 12.938], [9.834, 4.478, 6.81], [8.737, 8.873, 9.889], [8.661, 2.111, 11.746], [7.384, 2.241, 12.766], [1.863, 9.152, 6.965], [10.144, 7.732, 7.746], [6.03, 9.548, 5.255], [9.42, 3.087, 6.005], [0.948, 4.583, 6.959], [9.185, 1.55, 6.565], [3.348, 5.159, 8.143], [5.395, 6.931, 10.378], [7.209, 9.273, 7.591], [2.166, 7.961, 5.851], [5.694, 4.162, 12.527], [10.149, 8.656, 9.109], [8.008, 5.266, 13.34], [1.078, 0.036, 7.327], [4.611, 9.432, 7.434], [5.838, 8.989, 8.389], [5.655, 7.423, 8.777], [0.832, 9.712, 18.131], [2.058, 4.96, 17.757], [1.623, 4.355, 23.822], [8.31, 7.779, 19.776], [2.096, 7.32, 14.717], [4.062, 0.846, 23.872], [4.41, 0.965, 18.675], [0.443, 4.28, 20.111], [1.658, 2.608, 21.866], [2.37, 7.625, 17.311], [1.622, 0.855, 23.819], [6.875, 7.85, 23.823], [0.489, 0.83, 20.172], [5.5, 4.349, 22.349], [0.252, 4.352, 22.347], [8.168, 6.098, 23.447], [0.552, 2.504, 17.95], [7.129, 2.592, 19.637], [3.639, 6.381, 19.272], [1.833, 9.738, 19.868], [8.41, 9.442, 17.887], [4.065, 4.348, 23.873], [5.5, 0.847, 22.35], [9.313, 0.851, 23.875], [3.004, 0.976, 20.106], [1.66, 9.6, 21.865], [1.509, 4.59, 15.0], [9.316, 4.35, 23.872], [8.233, 2.489, 17.852], [5.503, 8.215, 16.364], [9.631, 2.603, 22.057], [7.087, 6.405, 17.863], [5.727, 6.362, 13.929], [8.166, 9.598, 23.448], [9.636, 9.603, 22.059], [4.383, 2.598, 22.059], [4.491, 7.796, 18.246], [6.682, 4.232, 15.86], [6.91, 6.1, 21.864], [9.634, 6.1, 22.053], [5.581, 2.669, 18.359], [4.184, 4.317, 18.582], [1.047, 7.855, 20.191], [2.572, 5.89, 16.047], [8.165, 2.6, 23.45], [4.385, 9.597, 22.057], [6.911, 9.594, 21.866], [6.875, 4.352, 23.82], [1.624, 7.849, 23.816], [8.913, 7.522, 17.636], [1.661, 6.097, 21.86], [7.199, 6.053, 19.843], [3.536, 9.466, 18.731], [4.385, 6.098, 22.056], [0.249, 0.854, 22.349], [5.715, 0.811, 20.213], [5.723, 7.942, 19.927], [5.699, 4.541, 20.083], [7.2, 9.579, 19.648], [1.751, 2.593, 19.682], [9.316, 7.848, 23.869], [8.198, 0.815, 19.859], [0.252, 7.849, 22.344], [5.503, 7.847, 22.35], [2.916, 6.097, 23.445], [2.915, 2.599, 23.448], [4.065, 7.847, 23.873], [1.604, 5.958, 19.597], [2.916, 9.596, 23.447], [6.908, 2.598, 21.867], [6.872, 0.849, 23.82], [6.414, 6.117, 15.763], [9.564, 3.922, 15.809], [4.786, 10.011, 11.788], [10.266, 6.242, 18.32], [9.662, 0.758, 18.188], [7.094, 10.408, 15.474], [0.321, 8.993, 13.647], [9.818, 5.591, 14.291], [2.455, 1.624, 14.732], [7.842, 2.506, 15.585], [5.916, 10.132, 17.926], [4.496, 8.043, 11.046], [0.294, 5.663, 12.178], [8.324, 7.046, 15.662], [4.486, 5.759, 16.831], [8.246, 4.36, 19.716], [9.702, 4.168, 18.111], [2.96, 4.166, 20.113], [9.165, 9.585, 14.889], [1.108, 3.498, 11.473], [0.899, 2.603, 15.751]]}, "structure_after_r2SCAN": {"cell_angstrom": [10.5, 10.5, 29.0], "elements": "O O O Si O Si Si Si O O O O O O Si O Si Si O O O O O O Si O Si O O Si Si Si O Si O O O Si Si O O O O O O O O Si O O O Si O Si O O O O O O Si O Si O Si O Si O Si O Si O O O O O O O Hf O O O O O O Hf Hf Hf O Hf O Hf O O Hf O O O O O O O O O O Hf O O Hf O O O O Hf O Hf Hf O O O O Hf O Hf O O Hf O O O Hf Hf O O Hf Hf Hf Hf O Hf Hf O O Hf O Dy O Dy O O Dy O Dy O O O O O O Lu O Dy Dy Lu", "tags": "10100011111111100111100011000101010111110011101110101110000000100111000011211211212212221111122212121121122211221111222221211221111121222221222111111111111111111111", "positions_angstrom": [[6.6, 6.331, 11.036], [4.009, 0.845, 5.722], [2.637, 9.632, 13.233], [4.506, 9.771, 5.836], [3.148, 3.468, 6.189], [2.521, 4.906, 6.785], [3.2, 4.828, 9.692], [9.31, 2.96, 9.198], [5.501, 2.03, 10.51], [0.241, 2.831, 9.907], [1.354, 9.92, 15.421], [9.796, 2.494, 12.641], [1.805, 5.354, 10.358], [8.989, 0.854, 15.084], [5.615, 2.452, 12.092], [4.399, 2.02, 8.082], [7.486, 9.611, 6.028], [4.085, 1.897, 9.677], [3.821, 0.126, 15.496], [3.424, 0.56, 10.208], [8.56, 0.656, 10.988], [7.993, 0.663, 5.887], [10.472, 0.589, 6.271], [8.596, 8.468, 5.614], [7.706, 9.792, 10.686], [4.391, 5.6, 10.333], [9.773, 7.464, 6.169], [3.448, 8.718, 5.125], [9.188, 4.302, 8.299], [5.151, 9.614, 15.708], [3.411, 1.947, 6.784], [6.29, 5.387, 12.334], [0.634, 7.739, 5.28], [2.474, 0.19, 14.519], [2.069, 1.305, 7.442], [9.674, 8.126, 15.513], [1.916, 7.394, 12.069], [0.689, 8.554, 16.055], [0.938, 6.576, 11.08], [8.263, 3.118, 10.44], [2.666, 6.396, 6.077], [0.243, 10.16, 8.667], [7.167, 9.371, 12.143], [3.158, 3.246, 10.119], [2.517, 2.335, 17.422], [9.349, 5.873, 6.097], [6.253, 9.848, 9.794], [1.386, 8.482, 13.138], [0.487, 7.701, 10.046], [8.902, 1.745, 8.165], [4.748, 1.453, 12.961], [9.834, 4.478, 6.81], [8.722, 8.862, 9.837], [8.525, 2.122, 11.692], [7.177, 2.154, 12.633], [1.863, 9.152, 6.965], [10.144, 7.732, 7.746], [6.03, 9.548, 5.255], [9.42, 3.087, 6.005], [0.948, 4.583, 6.959], [9.185, 1.55, 6.565], [3.348, 5.159, 8.143], [5.284, 6.942, 10.306], [7.209, 9.273, 7.591], [2.166, 7.961, 5.851], [5.382, 4.027, 12.161], [10.138, 8.674, 9.073], [7.702, 4.899, 12.895], [1.078, 0.036, 7.327], [4.611, 9.432, 7.434], [5.838, 8.989, 8.389], [5.655, 7.423, 8.777], [0.087, 9.399, 17.399], [1.336, 4.739, 17.075], [0.91, 4.16, 23.121], [7.666, 7.584, 19.154], [1.38, 7.573, 14.523], [3.348, 0.65, 23.171], [3.717, 0.741, 17.972], [-0.234, 4.096, 19.415], [0.945, 2.413, 21.164], [1.58, 7.376, 16.858], [0.908, 0.659, 23.117], [6.161, 7.654, 23.122], [-0.216, 0.618, 19.455], [4.786, 4.154, 21.648], [-0.462, 4.156, 21.646], [7.454, 5.903, 22.746], [-0.1, 2.278, 17.232], [6.443, 2.394, 18.97], [2.966, 6.165, 18.627], [1.096, 9.508, 19.126], [7.713, 9.281, 17.272], [3.351, 4.152, 23.172], [4.786, 0.652, 21.649], [8.599, 0.655, 23.173], [2.289, 0.758, 19.378], [0.947, 9.404, 21.163], [0.96, 4.506, 14.248], [8.602, 4.154, 23.171], [7.592, 2.288, 17.24], [4.643, 8.058, 15.668], [8.918, 2.407, 21.356], [6.24, 6.482, 17.274], [5.393, 6.272, 13.356], [7.452, 9.402, 22.747], [8.922, 9.408, 21.358], [3.669, 2.402, 21.358], [3.866, 7.596, 17.669], [6.023, 4.126, 15.354], [6.196, 5.905, 21.162], [8.92, 5.905, 21.352], [4.929, 2.438, 17.663], [3.528, 4.089, 17.934], [0.293, 7.654, 19.536], [1.907, 5.745, 15.511], [7.451, 2.404, 22.748], [3.671, 9.401, 21.355], [6.197, 9.399, 21.164], [6.161, 4.156, 23.118], [0.91, 7.653, 23.115], [8.266, 7.41, 16.982], [0.947, 5.901, 21.159], [6.536, 5.898, 19.187], [2.862, 9.232, 18.112], [3.671, 5.902, 21.355], [-0.465, 0.658, 21.648], [5.018, 0.626, 19.525], [5.037, 7.736, 19.369], [5.018, 4.327, 19.401], [6.543, 9.395, 19.024], [1.076, 2.385, 18.971], [8.602, 7.652, 23.168], [7.521, 0.627, 19.21], [-0.462, 7.654, 21.643], [4.789, 7.652, 21.648], [2.202, 5.902, 22.744], [2.201, 2.404, 22.747], [3.351, 7.652, 23.172], [0.927, 5.806, 18.911], [2.202, 9.401, 22.746], [6.194, 2.403, 21.165], [6.158, 0.653, 23.118], [5.722, 5.993, 15.259], [8.938, 3.799, 15.279], [4.62, 10.042, 11.682], [9.582, 6.064, 17.6], [9.001, 0.542, 17.52], [6.376, 10.145, 14.858], [-0.078, 9.089, 12.944], [9.287, 5.562, 13.98], [1.939, 1.626, 14.157], [7.116, 2.356, 15.082], [5.251, 9.812, 17.353], [4.477, 8.082, 11.031], [-0.069, 5.626, 11.913], [7.649, 6.765, 15.128], [3.786, 5.553, 16.204], [7.537, 4.201, 19.01], [9.069, 3.968, 17.491], [2.275, 3.961, 19.428], [8.463, 9.499, 14.02], [0.997, 3.545, 11.715], [0.075, 2.384, 14.965]]}, "notes_on_the_results": {"known_limit": "Where our DFT code holds a lanthanide's 4f shell in the core, it uses pslibrary's PAW files with an added f projector. That projector was set by agreement with VASP, so a repeat in VASP isn't wholly independent. "}, "run_times": ["melt and quench of 2 cells with the learned potential PET-MAD, 64 runs (164 atoms): 1,991 to 6,834 s each on 4 vCPUs (AMD EPYC, Intel Xeon).", "r²SCAN relaxation in our DFT code, 128 runs (164 atoms): 151 to 884 s each on 16 vCPUs (AMD EPYC, Intel Xeon).", "HSE06 single point in our DFT code, 4 runs (164 atoms): 485 to 964 s each on 16 vCPUs (AMD EPYC, Intel Xeon)."]}